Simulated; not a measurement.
{"formula": "RuO2", "space_group": "P4_2/mnm", "property": "relaxed structure and ground state", "method": {"name": "r²SCAN", "program": "ABINIT 10.8.3", "in_general": "The crystal is relaxed with density functional theory in ABINIT, a plane-wave PAW code, using r²SCAN, a meta-GGA functional, with spin. DFT starts from a learned potential's guess (PET-MAD or PET-OMat) where that lies near the starting structure, and from the starting structure too where the guess goes far. A few collinear magnetic orders are tried wherever a moment survives, and the relaxation keeps the starting symmetry unless such an order lowers it. All this is at 0 K, for perfectly ordered crystals, without zero-point energy, spin–orbit coupling, a Hubbard U or long-range dispersion forces. ABINIT's PAW files are the JTH set, which was made with PBE.", "caveats": ["The ground state's runs didn't search the filling of the open d or f shell, so a state of lower energy, perhaps with a gap, may have been missed.", "With this program's PAW files, the formation energies of some oxides, nitrides and fluorides lay 0.04 to 0.07 eV per atom from another program's in tests."]}, "structure": {"cell": {"a": 4.496, "c": 3.11}, "sites": [["Ru", "2a", 0, 0, 0], ["O", "4f", 0.3039, 0.3039, 0]], "relaxed_in": "r²SCAN", "starting_structure": "a measured one from the Crystallography Open Database", "before_relaxation": {"space_group": "P4_2/mnm", "cell": {"a": 4.492, "c": 3.107}, "sites": [["Ru", "2a", 0, 0, 0], ["O", "4f", 0.3058, 0.3058, 0]]}}, "values": {"volume_Å3_per_atom": 10.48, "density_g_per_cm3": 7.03, "formation_energy_eV_per_atom": -1.205, "band_gap_eV": 0.0, "magnetic_order": "antiferromagnetic", "net_spin_moment_μB_per_formula_unit": 0.0, "largest_atomic_spin_moment_μB": 0.75}, "measured": ["Measured at an unlisted temperature: a = 4.492 Å and c = 3.107 Å (Baur and Khan, Acta Crystallographica B, 1971; COD 9007541). The relaxed volume is 0.3% larger. In the measured cell, the relaxed fractional coordinates put every atom within 0.02 Å of its measured place."], "notes_on_the_results": {"notes": ["Relaxed RuO₂: space group P4_2/mnm, 6 atoms in the primitive cell, 10.48 Å³ per atom, 7.03 g/cm³", "Neighbours: Ru has 6 O (2 at 1.93 and 4 at 1.99 Å) [RuO₆ octahedron, angles 77 to 103°]. O has 3 Ru (1 at 1.93 and 2 at 1.99 Å). The shortest Ru–Ru distance is 3.11 Å.", "Formation energy: −1.205 eV per atom, from hcp Ru (space group P6_3/mmc) and O₂ molecules.", "Magnetism: antiferromagnetic, with no net moment. Spins are parallel out to 3.11 Å, and opposed in all of the Ru–Ru pairs at 3.54 Å and in none at 4.50 Å. The spins form alternating (100) layers, 2.2 Å apart. The moments within atomic spheres, whose radii are about 0.4 of each atom's shortest bond and so grow with it, are Ru ±0.75 μB.", "This is the lowest state found from nine collinear starts. On the structure relaxed from parallel spins, rougher runs with fewer k-points give the states these energies in meV per Ru, by the share of Ru–Ru pairs that are opposed: this order (none at 3.11 Å and all at 3.53 Å), −37; all at 3.11 Å and half at 3.53 Å, −7.7; none at 3.11 Å and half at 3.53 Å (0.2 to 0.4 μB on Ru), −0.1; no moments, 0. With each relaxed and with the full k-points, this state lies 30 meV per Ru below the state without moments. The list leaves out further states, from +1.2 up.", "Band gap (r²SCAN): none, so it is a metal. The density of states at the Fermi level, averaged over about 0.1 eV, is 0.36 per eV per atom."]}, "run_times": {"this_calculation": ["ABINIT, r²SCAN single point, 12 runs: from 57 s (6 atoms, 72 k-points, spin-polarised, light settings) to 41 min (12 atoms, 96 k-points, spin-polarised, light settings) on 16 vCPUs (AMD EPYC), summing to 94 min.", "The learned potential PET-OMat, finite-difference Hessian to precondition DFT's relaxation, 6 runs: from 8 s to 12 s (both of those: 6 atoms) on 4 vCPUs (AMD EPYC), summing to 57 s.", "ABINIT, r²SCAN relaxation, 6 runs: from 1.9 min (6 atoms, 700 k-points, 2 steps) to 30 min (12 atoms, 150 k-points, spin-polarised, 6 steps) on 16 vCPUs, summing to 47 min.", "ABINIT, r²SCAN single point with band energies (6 atoms, 700 k-points, bands at 274 k-points, spin-polarised): 6.0 min on 16 vCPUs (AMD EPYC).", "Together these used 39 vCPU-hours."]}}